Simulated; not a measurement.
{"formula": "Nb2Co3Ni3", "space_group": "Pmmm", "property": "magnetic ground state among collinear orders", "method": {"name": "r²SCAN", "program": "dft", "known_error": "On metals of V to Ni other than oxides and halides in our tests, it told rightly whether a magnet has a net moment or is an antiferromagnet in 82 of 96, made strong magnets' net moments 14% too large on average, and gave moments to 13 of 22 that have no magnetic order. Its competing phases and elements may have used any of our builds. Put on one zero, their energies agreed within 0.13 meV per atom in nine of ten, but about one magnetic run in fifty ended in another state."}, "notes": ["The moments are spins alone, and a site's is that within a sphere whose radius is about 0.4 of its atom's shortest bond.", "A label such as Co1 counts that element's sites, in the structure's order.", "Moments that are too large can reverse the polarisation's sign, as they do in iron.", "r²SCAN puts the magnetic metals Cr, Fe and Co too low in energy beside many of their compounds, so one that has been made can seem unstable, most of all where that element is among its competing phases.", "In our tests r²SCAN made most magnetic metals' net moments too large, a few by over half. A weak moment can be several times too large, and even a large one may not be real."], "caution": "Some of these results are doubtful; see the notes after them.", "values": {"magnetic_order": "ferromagnetic", "kind_of_order_is_decided_in_this_method": true, "net_moment_μB_per_formula_unit": 0.73, "magnetisation_T": 0.089, "site_moments_μB": {"Nb": -0.15, "Co1": 0.52, "Co2": 0.19, "Co3": 0.57, "Ni1": -0.03, "Ni2": 0.04}, "spin_polarisation_at_fermi_level_percent": -89, "list_of_orders": [{"order": "parallel spins", "energy_meV_per_magnetic_atom": 0}, {"order": "spins opposed in 1/4 of the Co1–Co3 pairs at 2.59 Å, half of the Co1–Co1 pairs at 3.63 Å and none at 7.10 Å (0.6 μB on Co)", "energy_meV_per_magnetic_atom": 10.1}, {"order": "spins opposed in none of the Co1–Co3 pairs at 2.59 Å, none of the Co1–Co1 pairs at 3.63 Å and all at 7.10 Å (0.6 μB on only 2/3 of the Co)", "energy_meV_per_magnetic_atom": 10.7}]}, "structure": {"cell": {"a": 3.626, "b": 3.694, "c": 7.096}, "sites": [["Nb", "2q", 0, 0, 0.2466], ["Co", "1b", 0.5, 0, 0], ["Co", "1d", 0.5, 0, 0.5], ["Co", "1e", 0, 0.5, 0], ["Ni", "1g", 0, 0.5, 0.5], ["Ni", "2t", 0.5, 0.5, 0.2496]], "relaxed_in": "r²SCAN", "starting_structure": "a calculated one from the Alexandria database"}, "ground_state": {"method": "r²SCAN", "program": "dft", "energy_above_hull_meV_per_atom": 52}, "notes_on_the_results": {"notes": ["By their coarse meshes of k-points, the list's energies can be several meV off.", "The polarisation is averaged over about 0.1 eV, and is negative since it favours the minority spin.", "This is the lowest state found from 14 collinear starts. The list's distances and energies, per magnetic atom, are from rougher runs with fewer k-points, on the structure relaxed from parallel spins. With the two compared states relaxed and with the full k-points, the best other state of short period (spins opposed in none of the Co1–Co3 pairs at 2.59 Å, none of Co1–Co1 at 3.63 Å and all at 7.10 Å) lies 11.0 meV per magnetic atom higher. An order that turns over less often, as with two layers up and two down, or unevenly, as with one spin in four, lies closer to parallel spins, at +8.8 meV per magnetic atom with the full k-points, but isn't counted as the best other state. The list leaves out further states, from +12.0 up. The atoms that count as magnetic here are 2/3 of the Co."]}}